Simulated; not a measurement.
{"formula": "Na3CaEu2BiSb2", "space_group": "Amm2", "property": "effective masses", "method": {"name": "r²SCAN+rVV10 without spin–orbit coupling or phonons, as the bare bands' conductivity masses, averaged over each edge's carriers at 300 K", "program": "The DFT code and BoltzTraP2 26.3.1", "known_error": "We have no test on magnets, whose masses depend strongly on the functional."}, "notes": ["A carrier's mass is the harmonic mean over directions.", "The distance to the next band is the least at one k-point, among the states within 0.1 eV of the edge.", "The moments are held in their order, which a real crystal may have lost at 300 K. Another order, even of nearly the same energy, can halve or double a heavy mass.", "Values are capped at 50 mₑ. A heavier mass is only rough, and the interpolation's noise can make it far too light.", "r²SCAN+rVV10 puts europium's filled 4f states too high, so the holes here may be theirs where a real crystal's aren't.", "The remaining notes are on the crystal's structure and ground state.", "r²SCAN can make the volume of a compound of divalent Eu 5% too small.", "r²SCAN puts europium's filled 4f states too high, so the real gap may be much wider than r²SCAN's.", "The ground state's two gaps alone don't show whether spin–orbit coupling has inverted the bands.", "With spin–orbit coupling a gap in r²SCAN+rVV10 is usually too narrow, unless the bands are inverted, so it needn't be nearer the real one than the gap without.", "r²SCAN+rVV10 can choose the wrong magnetic order, or give one to a crystal that really has none."], "caution": "Some of these results are doubtful; see the notes after them.", "values": {"electron_mass_mₑ": 0.26, "electron_masses_by_direction_mₑ": {"along a": 0.097, "along c": 1.1, "along b": 2.7}, "electron_density_of_states_mass_mₑ": 0.52, "effective_density_of_conduction_states_at_300_K_per_cm3": 9.4e+18, "distance_to_the_next_conduction_band_of_its_spin_eV": 0.45, "hole_mass_mₑ": 2.2, "hole_masses_by_direction_mₑ": {"along a": 0.84, "along c": 6.3, "along b": "over 50"}, "hole_density_of_states_mass_mₑ": 2.9, "effective_density_of_valence_states_at_300_K_per_cm3": 1.2e+20, "distance_to_the_next_valence_band_of_its_spin_eV": 0.02}, "structure": {"cell": {"a": 4.78, "b": 13.905, "c": 8.116}, "sites": [["Na", "2a", 0, 0, 0], ["Na", "4d", 0, 0.1223, 0.3672], ["Ca", "2b", 0.5, 0, 0.6634], ["Eu", "4e", 0.5, 0.2114, 0.032], ["Bi", "2b", 0.5, 0, 0.2476], ["Sb", "4d", 0, 0.1643, 0.7429]], "relaxed_in": "r²SCAN+rVV10", "starting_structure": "a calculated one from the Open Quantum Materials Database"}, "ground_state": {"method": "r²SCAN+rVV10", "program": "dft", "energy_above_hull_meV_per_atom": 2, "magnetic_order": "antiferromagnetic", "kind_of_order_is_decided_in_this_method": false}, "notes_on_the_results": {"notes": ["Spin–orbit coupling, which is left out, takes much of r²SCAN+rVV10's gap, so the real masses may be far from these, and even several times lighter.", "Holes: 0.84 mₑ along a, 6.30 along c and over 420 along b, with a harmonic mean of 2.22. Their density-of-states mass, with all bands and valleys, is 2.88 mₑ. At the edge's own wavevector, the next band of its spin lies 0.08 eV lower. Among the states within 0.1 eV of the edge, that vertical distance falls to about 0.02 eV.", "The gap of these bands, 0.20 eV, is well under HSE06's, 1.14, so a light band's mass is probably too light.", "The magnetic cell is twice as large as the crystal's primitive cell. That folds the bands, so the next band can be the same one, brought from another wavevector.", "The remaining notes are on the crystal's structure and ground state.", "The magnetic order is undecided, since the lowest states are too close to rank with confidence.", "The gap depends on the order: in r²SCAN+rVV10 and on the same k-points, another state, with a net moment of 14.0 μB per formula unit, has no gap."]}, "run_times": {"this_property": ["r²SCAN+rVV10 single point with band energies, 6 runs (18 atoms, 162 k-points, spin-polarised): from 73 s (bands at 30 k-points) to 6.9 min (bands at 320 k-points) on 16 vCPUs (Intel Xeon), summing to 20 min.", "BoltzTraP2, band interpolation and Boltzmann transport (18 atoms, 32 bands, 515 irreducible k-points): 42 s on 4 vCPUs (AMD EPYC).", "Together these used 5.5 vCPU-hours."]}}